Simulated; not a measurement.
{"formula": "Mn6Ge2N", "space_group": "P-4m2", "property": "orbital make-up of the electronic states", "method": {"name": "r²SCAN, with Löwdin's projections of the states", "program": "our DFT code", "known_error": "In our tests on 61 crystals, our DFT code and VASP agreed within 0.05 eV on a centre and 1 point on a share nine times in ten, but another choice of orbitals often changes a share by 10 to 60% of itself, and typically moves a centre by 0.1 eV, or by 0.3 for an early metal's d and 0.7 for a metal's p."}, "notes": ["Our DFT code projects the states on free atoms' orbitals, made orthogonal by Löwdin's method, and our own script averages over energy, so counts and shares are approximate.", "A shell's centre is the mean energy of the middle 80% of its filled states, over all its element's atoms, and its marks are the means around their 10% and 90% points. Its count includes its share of the bonds, so a formally empty shell has one too.", "What a shell has below the lowest energy that is counted, as in the 2s bands of N, O and F, is left out, so its count can be short.", "Energies are from the Fermi level, and states are counted down to −12 eV, or −17 for Ge 4s. A shell may have gaps between its marks, so its centre is a mean and needn't be a level. Weight in a distant band can pull a mark far out, and the centre too.", "Densities of states are of both spins, and are converged to about 5%, except beside narrow peaks and in dips. Those at the Fermi level are averaged over about 0.1 eV, so beside a steep edge they take in its tail.", "The rest of the states lies in shells that aren't named, such as most elements' outer s, or in no orbital, as between the atoms. Most metals' empty p shells aren't projected on, so their neighbours' counts and shares take in part of that weight.", "The remaining notes are on the crystal's structure and ground state.", "A non-collinear magnetic order, of which none was calculated, may be lower.", "r²SCAN can give a metal moments that are too large, or that the real one lacks, and can choose the wrong order.", "r²SCAN's large moments on Mn made several metals' volumes over 5% too large in our tests."], "values": {"filled_shells": {"Mn 3d": {"electrons_per_atom": 5.6, "centre_eV": -3.21, "lower_mark_eV": -5.2, "upper_mark_eV": -1.1}, "Ge 4s": {"electrons_per_atom": 1.6, "centre_eV": -9.21, "lower_mark_eV": -10.6, "upper_mark_eV": -3.3}, "Ge 4p": {"electrons_per_atom": 3.5, "centre_eV": -3.6, "lower_mark_eV": -6.1, "upper_mark_eV": -0.8}, "N 2p": {"electrons_per_atom": 4.4, "centre_eV": -6.12, "lower_mark_eV": -7.6, "upper_mark_eV": -2.3}}, "states_at_the_fermi_level_per_eV_per_atom": 0.52, "mean_states_per_eV_per_atom_in_ranges_from_the_fermi_level": {"−1.5 to 0 eV": 0.52, "−0.3 to 0 eV": 0.52, "0 to 0.3 eV": 0.54, "0 to 1.5 eV": 0.72}, "shares_at_the_fermi_level_percent": {"Mn 3d": 78, "Ge 4p": 10, "N 2p": 1, "Ge 4s": 1, "the rest": 11}, "states_at_the_fermi_level_per_eV_per_atom_of_its_element": {"Mn 3d": 0.61, "Ge 4s": 0.021, "Ge 4p": 0.23, "N 2p": 0.045}}, "structure": {"cell": {"a": 3.946, "c": 7.921}, "sites": [["Mn", "2e", 0, 0, 0.2565], ["Mn", "2g", 0, 0.5, 0.0154], ["Mn", "2g", 0, 0.5, 0.4899], ["Ge", "2f", 0.5, 0.5, 0.2658], ["N", "1a", 0, 0, 0]], "relaxed_in": "r²SCAN", "starting_structure": "a calculated one, made by putting other elements into a structure from the Materials Project or the Crystallography Open Database and relaxing it with the learned potential PET-OMat"}, "ground_state": {"method": "r²SCAN", "program": "our DFT code", "energy_above_hull_meV_per_atom": 20, "magnetic_order": "antiferromagnetic"}, "notes_on_the_results": {"notes": ["Within 1.5 eV of the Fermi level the density of states, per eV and atom and averaged over about 0.1 eV, is highest (1.24) at +1.30 eV. Within 1.5 eV of the Fermi level it is lowest (0.35) at −0.30 eV.", "The remaining notes are on the crystal's structure and ground state.", "The crystal's relaxation began in space group P4/mmm with 9 atoms in the primitive cell, and didn't keep that symmetry."]}, "run_times": {"this_property": ["Our DFT code, r²SCAN single point with density of states (18 atoms, 243 k-points, 1,445-point k-mesh for the density of states, spin-polarised): 89 s on 16 vCPUs (AMD EPYC)."]}}